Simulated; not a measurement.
{"formula": "CoO2", "space_group": "C2/m", "property": "band gap", "method": {"name": "HSE06, without phonons or spin–orbit coupling", "program": "dft", "known_error": "In our tests on 44 magnetic insulators of 3d metals, HSE06 missed the measured gap, mostly an edge of absorption, by 0.7 eV on average, and was usually too wide."}, "notes": ["Whether the gap is direct is judged in the zone of the magnetic cell, which is twice as large as the crystal's primitive cell and folds its bands.", "The remaining notes are on the crystal's structure and ground state.", "r²SCAN+U+rVV10 can choose the wrong magnetic order, or give one to a crystal that really has none.", "With a U, an order of the d orbitals can distort a crystal far more than it really does."], "caution": "The crystal's structure or ground state is in some doubt; see the notes after the results.", "values": {"band_gap_eV": 2.14, "gap_type": "indirect", "least_direct_gap_eV": 2.75, "sizes_of_the_largest_moments_within_atomic_spheres_μB": {"Co": 1.03}}, "structure": {"cell": {"a": 4.896, "b": 2.781, "c": 8.855, "beta": 101.05}, "sites": [["Co", "2a", 0, 0, 0], ["Co", "2d", 0, 0.5, 0.5], ["O", "4i", 0.1302, 0, 0.3929], ["O", "4i", 0.2955, 0, 0.8929]], "relaxed_in": "r²SCAN+U+rVV10 (U = 2.3 eV on Co)", "starting_structure": "a calculated one from the Materials Project"}, "ground_state": {"method": "r²SCAN+U+rVV10", "program": "dft", "energy_above_hull_meV_per_atom": 200, "band_gap_eV": 1.32, "magnetic_order": "antiferromagnetic"}, "notes_on_the_results": {"notes": ["The remaining notes are on the crystal's structure and ground state.", "The crystal's structure is within 0.1 Å of space group R-3m.", "The crystal's relaxation began in space group C2/c with 6 atoms in the primitive cell, and didn't keep that symmetry.", "Another structure of this formula, one from our own calculations in space group Pnnm, lies 85 meV per atom below the crystal.", "Another structure of this formula, in space group C2/m, lies 52 meV per atom below the crystal."]}, "run_times": {"this_property": ["HSE06 single point with band energies (12 atoms, 64 k-points, bands at 7 k-points, spin-polarised): 58 s on 16 vCPUs (AMD EPYC)."]}}